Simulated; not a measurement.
{"formula": "K2Tl3PuO6", "space_group": "C2/m", "property": "magnetic ordering temperature, exchange couplings and magnons", "method": {"name": "r²SCAN+U (U = 1 eV on Pu) fit to collinear orders' energies, with a classical Monte Carlo", "program": "The DFT code and UppASD 6.0.2", "known_error": "Our tests had too few crystals with such spins to give its error."}, "notes": ["The couplings are from the energies of collinear orders, with the relaxed crystal held. 10 runs were made, in cells of up to 24 atoms. The k-meshes have 18 to 24 points.", "The Curie–Weiss temperature is much rougher than an ordering temperature, and can have the wrong sign where couplings compete.", "With the same couplings, quantum spins S would have mean-field and Curie–Weiss temperatures (S + 1)/S times as large as these classical ones.", "With a U the couplings and magnons may still be too strong. Classical spins order too low, which can hide that in the temperature.", "The remaining notes are on the crystal's structure and ground state.", "With spin–orbit coupling a gap in r²SCAN+U is usually too narrow, so it needn't be nearer the real one than the gap without.", "r²SCAN+U can choose the wrong magnetic order, or give one to a crystal that really has none."], "caution": "Some of these results are doubtful; see the notes after them.", "values": {"neel_temperature_K": null}, "structure": {"cell": {"a": 6.559, "b": 11.419, "c": 6.379, "beta": 107.63}, "sites": [["K", "4g", 0, 0.1682, 0], ["Tl", "2c", 0, 0, 0.5], ["Tl", "4h", 0, 0.3429, 0.5], ["Pu", "2b", 0, 0.5, 0], ["O", "4i", 0.3201, 0, 0.2363], ["O", "8j", 0.1867, 0.3796, 0.1722]], "relaxed_in": "r²SCAN+U (U = 1 eV on Pu)", "starting_structure": "a calculated one from the Alexandria database"}, "ground_state": {"method": "r²SCAN+U", "program": "dft", "energy_above_hull_meV_per_atom": 54, "magnetic_order": "antiferromagnetic"}, "notes_on_the_results": {"notes": ["Because of the f moments of Pu, none of the figures below is given as a value.", "They are fitted to E = −Σ J e·e over pairs of unit vectors, so a positive J favours parallel spins. There are 5 couplings, out to 8.4 Å, which take in those of longer bonds. They have as many terms as there are energies, so nothing tests the fit. The spins are Pu 1.0 μB, by the orders' net moments. Spin–orbit coupling is left out, and the functional describes the f moments of Pu badly, so what follows may be far from the truth.", "The chief couplings in meV, each with the first atom's number of such neighbours and how their spins lie: Pu–Pu −0.07 (2 at 6.38 Å, opposed), +0.02 (2 at 6.56 Å, parallel), −0.05 (4 at 6.58 Å, parallel), −0.17 (2 at 7.64 Å, opposed), −0.08 (4 at 8.45 Å, opposed).", "All of one atom's couplings add up to: Pu +0.66 meV. In such a sum each counts as positive where it favours this order. In the model, parallel spins lie 0.82 meV per spin above this order, with the structure held.", "In the model this order is stable against every small turn, so no spiral, canting or other order lies lower.", "In a classical Monte Carlo (UppASD) it orders at 1.8 K, against 2.6 K in mean field. The order's stiffness depends on distant couplings, which stand in for all longer ones, so the Monte Carlo's figure is rough. The Curie–Weiss temperature is −3.8 K for these classical spins.", "Magnons, by UppASD's linear spin-wave theory without anisotropy: their band is 1.6 meV wide, and long waves travel at 1.6 km/s in the fastest direction and 0.52 in the slowest. But the long waves depend too much on distant couplings for that to be given as a value.", "The remaining notes are on the crystal's structure and ground state.", "The ground state's moments on plutonium are the spins alone, without the orbital moments that spin–orbit coupling brings. The real moments on plutonium, and their order, may be quite different, or they may vanish."]}, "run_times": {"this_property": ["r²SCAN+U single point, 8 runs (24 atoms, spin-polarised): from 24 s (18 k-points) to 39 s (24 k-points) on 16 vCPUs (Intel Xeon), summing to 4.1 min.", "r²SCAN+U single point, 2 runs (24 atoms, 18 k-points, spin-polarised): 90 s to 2.1 min each on 4 vCPUs (Intel Xeon).", "UppASD, classical Heisenberg Monte Carlo temperature scan with the model's ground state and spin waves (2 spins and 14 couplings per cell, supercells of some thousands of spins): 20 s on 16 vCPUs (AMD EPYC).", "Together these used 85 vCPU-minutes."]}}